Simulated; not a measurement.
{"formula": "La9Ga4", "space_group": "I4/m", "property": "Bader charges", "method": {"name": "r²SCAN, with Bader's analysis of the density", "program": "our DFT code", "known_error": "In our tests on over 100 crystals, our DFT code's and VASP's mean charges of an element differed by 0.01 e in the median, and by about 0.3 e at most, in perchlorates, where our DFT code's match a calculation with all the electrons."}, "notes": ["Sites are numbered by element in the order of the structure's list, and are given only where an element's atoms differ by 0.05 e or more.", "A Bader charge is not an oxidation state: in a salt it's usually smaller, and in an alloy it also counts how the atoms share the space.", "Our own script averages the atoms' charges, and gives any maximum of the density on a bond between two like atoms of a non-metal or metalloid to those atoms.", "Electrons between the atoms, as in an electride, count as an atom's unless the density has a maximum there."], "structure": {"cell": {"a": 12.419, "c": 5.197}, "sites": [["La", "2a", 0, 0, 0], ["La", "8h", 0.1004, 0.3618, 0], ["La", "8h", 0.3103, 0.6115, 0], ["Ga", "8h", 0.1103, 0.7702, 0]], "relaxed_in": "r²SCAN", "starting_structure": "a calculated one, made by putting other elements into a structure from the Materials Project or the Crystallography Open Database and relaxing it with the learned potential PET-OMat"}, "values": {"mean_charges_e": {"La": 0.79, "Ga": -1.78}, "charges_of_unlike_sites_e": {"La1": 0.71, "La2": 0.78, "La3": 0.82}, "mean_basin_volumes_Å3": {"La": 29.7, "Ga": 33.3}}, "ground_state": {"method": "r²SCAN", "program": "our DFT code", "energy_above_hull_meV_per_atom": 4, "magnetic_order": "none"}, "run_times": {"this_property": ["Our DFT code, r²SCAN single point with Bader charges (13 atoms, 320 k-points): 22 s on 16 vCPUs (AMD EPYC)."]}}